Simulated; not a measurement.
{"formula": "Nd2Ni7P4", "space_group": "Pmn2_1", "property": "phonon-limited electrical resistivity", "method": {"name": "Harmonic phonons and their coupling to the electrons by linear response in PBEsol, without spin–orbit coupling, and then the Boltzmann equation, whose result our own script scales to the converged plasma energy", "program": "our DFT code", "known_error": "In our tests on 16 compounds, which were without spin–orbit coupling, it gave 0.45 to 1.6 times the measured resistivities, and typically 0.75 times, but no crystal in those tests has 4f moments."}, "notes": ["The mesh of phonons stands for a supercell 12 Å wide. The electrons' smearing of 0.4 eV, with which the phonons were calculated, can hide a weak charge-density wave. For the sums over the Fermi surface, the phonons and their coupling were interpolated onto a much denser mesh.", "The resistivity that is given without an axis is the inverse of the conductivity's mean over directions, the mean free path is a mean too, and the plasma energy a root mean square.", "Spin fluctuations are left out, and if they are strong here they would add to the resistivity. The 4f moments of Nd, which would scatter the carriers too, are left out.", "In our tests on 19 superconductors, which were without spin–orbit coupling, λ in PBEsol missed the value inferred from experiment by a factor of 1.4 on average.", "It's in PBEsol since our DFT code's linear response in r²SCAN, as we've set it up, could have outlasted the time that we give a run.", "The remaining notes are on the crystal's structure and ground state.", "Nd is calculated as trivalent, with its 4f electrons held in the core, so their moment and levels are left out. Its PAW file is pslibrary's, regenerated with an added f projector that was set by agreement with VASP."], "structure": {"cell": {"a": 3.743, "b": 9.188, "c": 10.399}, "sites": [["Nd", "2a", 0, 0.0612, 0], ["Nd", "2a", 0, 0.4364, 0.2156], ["Ni", "2a", 0, 0.0623, 0.6959], ["Ni", "2a", 0, 0.095, 0.3034], ["Ni", "2a", 0, 0.3052, 0.7908], ["Ni", "2a", 0, 0.4172, 0.5196], ["Ni", "2a", 0, 0.6815, 0.4753], ["Ni", "2a", 0, 0.725, 0.8887], ["Ni", "2a", 0, 0.7464, 0.1188], ["P", "2a", 0, 0.1844, 0.5049], ["P", "2a", 0, 0.4768, 0.9328], ["P", "2a", 0, 0.8164, 0.6899], ["P", "2a", 0, 0.8418, 0.3054]], "relaxed_in": "r²SCAN", "starting_structure": "a measured one from the Crystallography Open Database"}, "values": {"resistivity_300K_microohm_cm": 93, "resistivity_by_axis_300K_microohm_cm": {"a": 74, "b": 140, "c": 86}, "resistivity_rise_300K_percent_per_K": 0.38, "resistivity_77K_microohm_cm": 12, "resistivity_of_8nm_wire_along_best_of_three_axes_300K_microohm_cm": 92, "current_weighted_mean_free_path_300K_nm": 3.1, "drude_lifetime_300K_fs": 13, "electronic_thermal_conductivity_by_wiedemann_franz_300K_W_per_m_K": 7.9, "plasma_energy_eV": 2.0, "plasma_energy_by_axis_eV": {"a": 2.2, "b": 1.6, "c": 2.1}, "root_mean_square_fermi_speed_1e6_m_per_s": 0.18, "states_of_both_spins_at_fermi_level_per_eV_per_atom": 0.6, "electron_phonon_coupling_lambda": 0.32, "transport_electron_phonon_coupling": 0.32, "phonon_energy_below_which_half_of_the_transport_coupling_lies_meV": 19, "phonon_energy_below_which_half_of_the_resistivity_at_77K_lies_meV": 16}, "ground_state": {"method": "r²SCAN", "program": "our DFT code", "energy_above_hull_meV_per_atom": 0, "magnetic_order_without_4f_moments": "none"}, "notes_on_the_results": {"notes": ["The values aren't for the structure given, but for the one to which it relaxes again in PBEsol, where its volume is 2.1% smaller.", "In μΩ cm, the resistivity is 1207 times the transport coupling, λ_tr, over the square of the plasma energy in eV, times 0.93 for how fully 300 K excites the phonons, and times 1.02 for the rest: the current favours the states that scatter least, and the bands change within kT of the Fermi level. The rise with temperature and the value at 77 K are by Ziman's formula, which at 77 K lay 10 to 80% above the full Boltzmann equation in our tests.", "The wire is a square one along a, the best of three directions at right angles, whose walls scatter every electron diffusely. Wires in other directions may differ: in our two tests on cubic metals, they gave up to 7% more in NiAl, and about twice as much in ReO₃.", "The mean free path isn't scaled to the converged plasma energy, and its convergence with the mesh for the Fermi surface wasn't checked. With an eighth of the points on the mesh for the Fermi surface, the resistivity comes out within 1%, and the wire's differs by under 1%. The density of states on the mesh for the Fermi surface is 3% below the converged one, so λ is probably about as much too low. The figure that is given for the states at the Fermi level is the converged one, and not the mesh's. The phonons' own mesh wasn't refined. At q = (0, 0, 0.5), q = (0, 0.5, 0), q = (0, 0.5, 0.5), q = (0.5, 0, 0.5), q = (0.5, 0.5, 0) and q = (0.5, 0.5, 0.5) in the reciprocal axes of the cell that is given, where a distortion would double the primitive cell, the phonons are merely interpolated, so an instability there could be missed."]}, "run_times": {"this_property": ["Our DFT code, PBEsol single point (26 atoms, 36 k-points): 42 s on 4 vCPUs (Intel Xeon).", "Our DFT code, PBEsol single point (26 atoms, 264 k-points): 46 s on 16 vCPUs (Intel Xeon).", "Our DFT code, PBEsol relaxation (26 atoms, 108 k-points, 6 steps): 2.6 min on 16 vCPUs (Intel Xeon).", "Our DFT code, PBEsol DFPT electron–phonon coupling with its ground state, Boltzmann resistivity and Eliashberg equations (26 atoms, 108 k-points, 4-point q-mesh, 2,048-point fine k- and q-mesh): 4.9 h on 60 vCPUs (Intel Xeon).", "Together these used 296 vCPU-hours."]}}